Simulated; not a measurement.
{"step": "MoONCl3* → MoOCl3* + N*", "face": "β-Mo₂N(001)", "about": "Part of a network of reactions for the thermal atomic layer deposition of Mo2N on itself. The slab was cut from the crystal at rev-vdW-DF2's lattice (a = 4.244, c = 7.987 Å), and is 10.3 Å thick, with its lowest 67% of atoms held and Mo and N outermost. In rev-vdW-DF2 it had the lowest surface energy of 12 endings with the film's own formula, of 8 low-index faces that aren't polar, each in its smallest cell. In rev-vdW-DF2's tests of this slab with Cl, CO and an adatom, a finer k-mesh than the energies' moved an energy of adsorption by up to 0.03 eV (1.3%), a wider cell (where the site was the same) by 0.01 eV (0.4%), and more held layers by 0.01 eV (0.6%), where the percentages are of those energies' mean size. In rev-vdW-DF2 3.5% of the bulk crystal's phonon modes are imaginary, down to 125i cm⁻¹, so it may distort, though this slab didn't. By that functional's static energies this ending would take up more N wherever the film is stable, so a lone fragment here binds to a face that would probably be partly covered. Vibrations are taken on a rigid slab, so by the reduced mass the stretch of a bond to one of its N, other than H's, can be a quarter or more too low. The film is taken to be this form of the crystal, though it may grow in another, or be amorphous.", "method": "Plane-wave PAW DFT in our DFT code. rev-vdW-DF2 made the structures and vibrations, from starts that learned potentials proposed, and r²SCAN+rVV10, optB88-vdW and RPBE are single points on those structures. optB88-vdW is close kin to rev-vdW-DF2, so their agreement shows little, and RPBE has no dispersion, so it binds large fragments too weakly. A star marks what is adsorbed. Each fragment is alone in its cell on a clean face, where a film that grows is crowded and rough. Energies are electronic, with no zero-point energy unless they say so. The slab is Mo72N36, with its lowest 72 atoms held, in a cell of 1.08 nm² by 25 Å, with a dipole correction. Its k-mesh is 2×2 shifted for structures and 3×3 shifted for energies, which are extrapolated from a Gaussian smearing of 0.2 eV. Each energy had a search for lower electronic states. rev-vdW-DF2's also tested for a magnet, and the other methods have spin only where it found one. Wavenumbers are with the slab held still, so by the reduced mass the stretch of a bond to one of its atoms is too low, by up to about half where that atom is much the lighter. Reactants and products are each at their lowest found, and apart, from runs that aren't among those timed here. For a metal complex that any cycle doses, a whole silane, H2, O2, O3 and N2O, that is only among the forms in which it lands from the gas. Atoms count as bonded within 1.22 times the sum of their covalent radii plus 0.1 Å, and hollows of different stacking aren't told apart.", "search": "The learned potential PET-MAD began 18 scans and 40 guesses with the bonds half made, and refined the lowest, which it also tried at 24 other places. Another learned potential climbed from 32 copies of the lowest tops. DFT tried 1 of the lowest paths, and a lower one may exist. Moves between sites and conformers are taken to be faster than the step. One calculator jumped between all these structures, which is the likely cause of any warning on its trajectory's energy.", "known_errors": ["Against 15 barriers of small molecules on Ru, Rh, Ir and NiAl, derived from measurements (three are those of functionals that match molecular beams, one of them RPBE), the mean absolute error was 0.41 eV (46% of the mean size) in rev-vdW-DF2, 0.50 (55%) in r²SCAN+rVV10, 0.35 (39%) in optB88-vdW and 0.16 (18%) in RPBE. On average rev-vdW-DF2 put the 7 from the gas 0.56 eV (77%) too low, the 5 splittings on the surface 0.29 eV (31%) too low and the 3 recombinations 0.28 eV (22%) too high. In rev-vdW-DF2, 29 differences between them of over 0.2 eV (0.87 on average) were 58% off, and 86% had the right sign. So rev-vdW-DF2 missed our pass mark (0.2 eV and 25%, with differences under 50% off and 85% right in sign). RPBE met it. Trends between faces are barely tested. No measured case had a halogen, a precursor or a large ligand, or was on Mo or a silicide.", "In all 26 whole reactions that were checked against tabulated enthalpies (of metal halides, carbonyls and RuO₄), all four methods put the way from the gaseous precursor to the film too far uphill, by a mean 1.6 to 1.9 eV a molecule (47% to 57% of the mean size). Their spread doesn't show this error, and how it's shared among the steps is unknown.", "A random 162 steps were searched again on PET-MAD alone, about three times as hard and from another seed. In rev-vdW-DF2 its top was over 0.1 eV lower (about 14% of a typical barrier) in 24, and that much higher in 11. Only 10 of the lower ones were converged saddles that lead to the products, and those were at most 0.5 eV lower.", "As a test of the program alone, VASP made r²SCAN+rVV10 single points on the same structures for 1099 steps of smaller fragments without spin. Its barriers differed from our DFT code's by a mean 0.004 eV (0.6% of their mean size), and by at most 0.03."], "outcome": "The top is a saddle that was converged on DFT's forces, with a negative curvature along its mode. DFT relaxations from its two sides gave the structures before and after it. Those could stop at 0.05 eV/Å, so either may be a shelf and no true minimum.", "top_above_the_reactants_eV": {"rev-vdW-DF2": 1.63, "r²SCAN+rVV10": 1.69, "optB88-vdW": 1.55, "RPBE": 1.48, "range": "0.21 eV, 13% of their mean size (0.14 eV without RPBE)"}, "reaction_energy_eV": {"rev-vdW-DF2": -1.37, "r²SCAN+rVV10": -1.4, "optB88-vdW": -1.35, "RPBE": -1.54, "range": "0.19 eV, 13% of their mean size (0.05 eV without RPBE)", "signs": "agree"}, "rates": {"about": "By transition-state theory, at kT/h over the highest in free energy of the top and the two sides, with no tunnelling, diffusion or count of equivalent paths. Where two fragments meet, a constant is per site, and is to be multiplied by both coverages. The adsorbate's atoms vibrate harmonically on a rigid slab, with imaginary modes and those under 50 cm⁻¹ raised to that, which understates the entropy of what is loosely bound.", "°C": [200, 300, 400], "forward": {"rev-vdW-DF2_zero_point_change_to_the_top_eV": -0.01, "rev-vdW-DF2_prefactor_over_the_top_at_300_°C_per_s": "4.4e+12", "log10_rate_constant_per_s": {"rev-vdW-DF2": [-4.6, -1.6, 0.5], "r²SCAN+rVV10": [-5.3, -2.2, 0.0], "optB88-vdW": [-3.8, -0.9, 1.1], "RPBE": [-3.1, -0.3, 1.6], "range": [2.2, 1.9, 1.6], "range_without_RPBE": [1.5, 1.3, 1.1]}}, "backward": {"rev-vdW-DF2_zero_point_change_to_the_top_eV": 0.02, "rev-vdW-DF2_prefactor_over_the_top_at_300_°C_per_s": "4.3e+12", "log10_rate_constant_per_s": {"rev-vdW-DF2": [-19.5, -13.9, -9.9], "r²SCAN+rVV10": [-20.5, -14.7, -10.7], "optB88-vdW": [-18.4, -13.0, -9.2], "RPBE": [-19.7, -14.1, -10.1], "range": [2.1, 1.7, 1.5], "range_without_RPBE": [2.1, 1.7, 1.5]}}}, "in_rev-vdW-DF2": {"apart": {"MoONCl3*": "Mo to 4 Mo; Cl to 1 Mo (×3); N to 5 Mo; O to 1 Mo", "MoOCl3*": "Mo to 4 Mo; Cl to 1 Mo (×3); O to 1 Mo", "N*": "N to 4 Mo"}, "along_the_path": {"before": {"eV_against_the_top_on_the_structures_mesh": -1.55, "parting_Mo1–N5_Å": 2.0, "bonded": "Mo to 4 Mo; Cl to 1 Mo (×3); N to 4 Mo; O to 1 Mo"}, "top": {"eV_against_the_top_on_the_structures_mesh": 0.0, "parting_Mo1–N5_Å": 2.8, "bonded": "Mo to 4 Mo; Cl to 1 Mo (×3); N to 4 Mo; O to 1 Mo"}, "after": {"eV_against_the_top_on_the_structures_mesh": -2.22, "parting_Mo1–N5_Å": 4.42, "bonded": "Mo to 4 Mo; Cl to 1 Mo (×3); N to 6 Mo; O to 1 Mo"}}, "at_the_top": {"bonds_to_the_slab_Å": {"Mo1–Mo(s)": [2.81, 2.98, 2.98, 3.07], "Cl2–Mo(s)": [2.44], "Cl3–Mo(s)": [2.42], "Cl4–Mo(s)": [2.47], "N5–Mo(s)": [1.88, 1.92, 1.99, 2.24], "O6–Mo(s)": [2.02]}, "own_bonds_Å": {"Mo1–Cl2": 2.52, "Mo1–Cl3": 2.42, "Mo1–Cl4": 2.42, "Mo1–O6": 1.81}, "bader_charge_e": -2.5, "bader_charges_e": {"Mo1": 1.3, "Cl2": -0.58, "Cl3": -0.54, "Cl4": -0.55, "N5": -1.21, "O6": -0.92}, "work_function_eV": {"clean": 4.15, "with_it": 4.59}, "d_band_centre_of_the_bonded_atoms_when_clean_eV": -0.33, "largest_move_of_a_slab_atom_Å": 0.67, "wavenumbers_cm-1": "50 70 93 98 141 150 172 186 211 217 247 267 287 295 413 601 695 834", "structure_Å": "Mo1 0.00 0.00 1.89; Cl2 -1.75 1.74 2.39; Cl3 1.60 1.67 2.60; Cl4 -1.81 -1.58 2.19; N5 0.20 1.02 -0.71; O6 1.23 -1.34 1.88; Mo(s) -1.64 -1.44 -0.27; Mo(s) 1.67 1.79 0.19; Mo(s) -1.55 1.67 -0.04; Mo(s) 1.32 -1.43 -0.15; Mo(s) -0.08 2.84 -1.98; Mo(s) -0.09 -0.15 -2.21"}}, "doubts": ["Some of these results are doubtful; see the notes after them."], "notes_on_the_results": {"doubts": ["On a rigid slab the saddle has no imaginary mode, so its lowest one is left out of the rates.", "The top had the program's warning on its electronic state: density in vacuum."]}, "run_times": ["a search for a fragment's poses with the learned potential PET-MAD (114 atoms): 1,517 s on 16 vCPUs (Intel Xeon).", "a search for a step's saddles with the learned potential PET-MAD (114 atoms): 2,243 s on 16 vCPUs (AMD EPYC).", "rev-vdW-DF2 search for a saddle and its ends in our DFT code, with the learned potential PET-MAD choosing the steps, 2 runs (114 atoms): 1,156 to 1,782 s each on 16 vCPUs (AMD EPYC, Intel Xeon).", "rev-vdW-DF2 relaxation of a slab in our DFT code (108 atoms): 56 s on 16 vCPUs (AMD EPYC).", "rev-vdW-DF2 single point on a slab in our DFT code, with a search for lower electronic states, 3 runs (108 to 114 atoms): 35 to 689 s each on 16 vCPUs (AMD EPYC, Intel Xeon).", "r²SCAN+rVV10 single point on a slab in our DFT code, with a search for lower electronic states, 2 runs (108 to 114 atoms): 259 to 332 s each on 16 vCPUs (AMD EPYC, Intel Xeon).", "optB88-vdW single point on a slab in our DFT code, with a search for lower electronic states, 2 runs (108 to 114 atoms): 101 to 247 s each on 16 vCPUs (AMD EPYC, Intel Xeon).", "RPBE single point on a slab in our DFT code, with a search for lower electronic states, 2 runs (108 to 114 atoms): 161 to 180 s each on 16 vCPUs (Intel Xeon).", "searches for saddles and their ends with a learned potential, and not DFT (114 atoms): 49 s on one shared H100.", "rev-vdW-DF2 force constants of an adsorbate by finite differences in our DFT code (114 atoms): 802 s on 16 vCPUs (AMD EPYC)."]}